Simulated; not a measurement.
{"formula": "SmCrO4", "space_group": "I4_122", "property": "piezoelectric response", "method": {"name": "r²SCAN+U (U = 1 eV on Cr), from the Berry phases and stresses of strained cells, the Born charges and the vibrations at Γ, at 0 K, with those charges from Berry phases, and with the electronic permittivity in HSE06, in its magnetic order", "program": "our DFT code", "known_error": "In our tests of r²SCAN on three crystals like wurtzite, d₃₃ was 2 to 20% from the measured one, and a soft crystal's coefficients, or those whose electrons' and atoms' parts largely cancel, can be much further off; none of those tests used our PAW files with 4f in the core or was on a magnet."}, "notes": ["Perturbation theory here doesn't take r²SCAN with spin, so the electronic permittivity, on which k² and g rest in part, is HSE06's. In our tests HSE06's electronic permittivity was 5% below the measured one in MnO, and 7 to 25% below PBEsol+U's in four oxides.", "The coefficients are the independent ones of one domain, in Voigt's notation, with x along a and y in the plane of a and b. e is for a held strain, and d for a free crystal. Both change sign in the inverted crystal.", "The remaining notes are on the crystal's structure and ground state.", "Sm is calculated as trivalent, with its 4f electrons held in the core, so their moment and levels are left out. Its PAW file is pslibrary's, regenerated with an added f projector that was set by agreement with VASP.", "Sm's empty 4f level may really lie below the conduction band, and narrow the gap.", "r²SCAN+U can choose the wrong magnetic order, or give one to a crystal that really has none.", "With a U, an order of the d orbitals can distort a crystal far more than it really does."], "values": {"largest_longitudinal_e_C_per_m2": 0.0, "largest_longitudinal_d_pC_per_N": 0.0, "largest_shear_d_pC_per_N": 3.1, "size_of_hydrostatic_d_pC_per_N": 0.0, "largest_longitudinal_g_mV_m_per_N": 0.0, "largest_thickness_coupling_k2_percent": 0.0, "largest_shear_thickness_coupling_k2_percent": 0.2, "largest_clamped_film_e31f_C_per_m2": 0.16, "largest_harvesting_figure_GPa": 0.28, "e_C_per_m2": {"e14": 0.14}, "d_pC_per_N": {"d14": 3.1}, "elastic_constants_GPa": {"C11": 228, "C12": 51.2, "C13": 87.2, "C33": 316, "C44": 45.0, "C66": 11.9}}, "structure": {"cell": {"a": 7.25, "c": 6.336}, "sites": [["Sm", "4a", 0, 0, 0], ["Cr", "4b", 0, 0, 0.5], ["O", "16g", 0.0052, 0.1799, 0.3291]], "relaxed_in": "r²SCAN+U (U = 1 eV on Cr)", "starting_structure": "a measured one from the Crystallography Open Database"}, "ground_state": {"method": "r²SCAN+U", "program": "our DFT code", "energy_above_hull_meV_per_atom": 0, "magnetic_order_without_4f_moments": "ferromagnetic"}, "notes_on_the_results": {"notes": ["Its symmetry allows a shear response alone, and no longitudinal one. Of e₁₄, −0.01 comes from the electrons with the atoms held, and +0.15 from the atoms' shifts, to which the vibration at 747 cm⁻¹ (74% O and 26% Cr, by kinetic energy) gives +0.38.", "A plate's most nearly longitudinal thickness vibration has a coupling k² of under 0.1%, however the plate is cut. A shear thickness vibration's k² is up to 0.2%, with the normal along (x, y, z) = (0.85, 0.00, 0.53). Its motion is along (x, y, z) = (0.00, 1.00, 0.00), with an e of 0.06 C/m² in size and a stiffness at zero field of 21.4 GPa. The static permittivity along that normal is 12.0.", "In a film that its substrate holds in the plane, the transverse coefficient e₃₁,f, which is the charge on its faces for a stretch in the plane, is up to 0.16 C/m² in size, with the film's normal along (x, y, z) = (0.28, 0.93, 0.23). With that normal, e₃₁,f is +0.16 C/m² for a stretch along (x, y, z) = (0.77, −0.08, −0.63), against −0.10 for one across that. Of the +0.16, −0.02 comes from the electrons with the atoms held, and +0.18 from the atoms' shifts, to which the vibration at 747 cm⁻¹ (74% O and 26% Cr, by kinetic energy) gives +0.43. The harvesting figure e₃₁,f²/ε is up to 0.28 GPa, with the normal along (x, y, z) = (0.27, 0.94, 0.20), where the film's relative permittivity is 10.4.", "The largest shear coefficient of any cut is 3.1 pC/N in size, with the field along any direction normal to c, and the shear in the plane normal to the field. The crystal isn't polar, so an equal pressure on all sides gives no polarisation.", "For comparison, the crystal was relaxed again and calculated wholly in PBEsol, with a U of 2.8 eV on Cr. Its volume there is 1.2% smaller. Its gap on the k-mesh is then 0.38 eV. That gives a largest longitudinal e of 0.00 C/m² and d of 0.0 pC/N. That relaxation, and any run in PBEsol with phonons or Berry phases, count in this record's times, but not in its values.", "The remaining notes are on the crystal's structure and ground state.", "The crystal's structure is within 0.1 Å of space group I4_1/amd.", "The crystal's relaxation began in space group I4_1/amd with 12 atoms in the primitive cell, and didn't keep that symmetry.", "In our tests on oxides of tetravalent or pentavalent Cr, so narrow a gap in r²SCAN with a U was typically a quarter of HSE06's. So it may be several times too narrow, though the only one that we could set against measurement was too wide."]}, "run_times": {"this_property": ["Our DFT code, r²SCAN+U finite-difference Γ-point phonons with their ground state (12 atoms, 6×6×6 k-mesh, spin-polarised): 7.9 min on 16 vCPUs (Intel Xeon).", "Our DFT code, r²SCAN+U single point with Berry-phase polarisation (12 atoms, 6×6×6 k-mesh, spin-polarised): 26 s on 4 vCPUs (AMD EPYC).", "Our DFT code, r²SCAN+U single point with Berry-phase polarisation, 15 runs (12 atoms, spin-polarised): from 17 s to 44 s (both of those: 6×6×6 k-mesh) on 16 vCPUs, summing to 7.2 min.", "Our DFT code, HSE06 single point (12 atoms, 45 k-points, spin-polarised): 1.9 min on 16 vCPUs (AMD EPYC).", "Our DFT code, HSE06 DFPT permittivity and Born charges with their ground state (12 atoms, 45 k-points, spin-polarised): 16 min on 32 vCPUs (AMD EPYC).", "Our DFT code, PBEsol+U single point, 5 runs (12 atoms, spin-polarised): from 6 s (3×3×3 k-mesh, light settings) to 20 s (6×6×6 k-mesh) on 4 vCPUs (AMD EPYC), summing to 59 s.", "Our DFT code, PBEsol+U search for the lowest filling of the orbitals, 2 runs (12 atoms, 3×3×3 k-mesh, spin-polarised, light settings): 9 to 93 s each on 4 vCPUs (AMD EPYC).", "Our DFT code, PBEsol+U relaxation (12 atoms, 5×5×5 k-mesh, spin-polarised, 9 steps): 2.1 min on 4 vCPUs (AMD EPYC).", "Our DFT code, PBEsol+U relaxation (12 atoms, 6×6×6 k-mesh, spin-polarised, 2 steps): 15 s on 16 vCPUs (AMD EPYC).", "Our DFT code, PBEsol+U single point with band energies (12 atoms, 6×6×6 k-mesh, bands at 97 k-points, spin-polarised): 16 s on 16 vCPUs (AMD EPYC).", "Our DFT code, PBEsol+U single point with band energies (12 atoms, 6×6×6 k-mesh, bands at 36 k-points, spin-polarised): 51 s on 4 vCPUs (AMD EPYC).", "Our DFT code, PBEsol+U DFPT Γ-point phonons, permittivity and Born charges with their ground state (12 atoms, 6×6×6 k-mesh, 6×6×6 k-mesh for the field's response in a reduced basis, 10×10×10 k-mesh for the sum of the electric susceptibility, spin-polarised): 5.3 min on 16 vCPUs (AMD EPYC).", "Our DFT code, PBEsol+U single point with Berry-phase polarisation, 5 runs (12 atoms, 8×8×8 k-mesh, spin-polarised): 34 to 91 s each on 16 vCPUs (AMD EPYC), summing to 5.4 min.", "Together these used 16 vCPU-hours."]}}